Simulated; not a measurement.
{"material": "amorphous ScYO₃ on monolayer WSe₂", "family": "amorphous insulators on monolayer channels", "design": {"channel": "WSe2", "host": "Sc", "guest": "Y", "share": 0.5, "nitrogen": 0}, "what": "band alignment of amorphous ScYO₃ and monolayer WSe₂, as the mean of 16 stacks", "method": "A stack is periodic, with one perfect trigonal prismatic sheet of 12 formula units between the two faces of a film of the insulator. The film was melted and quenched alone by the learned potential PET-MAD, with every mass set to 25 u, and four hydrogens on each face, which extra anions balance (two H₂O in an oxide). Restraints kept it within 21 Å, the anions apart, and each hydrogen on an anion near its face. That potential, with D3's dispersion, laid the sheet on the film and set the stack's height. Then r²SCAN+rVV10 relaxed its atoms for up to about eight steps at Γ, and r²SCAN at one other k-point lined up the sheet and the film's middle by the potentials at their atoms. The insulator's edges are medians over 6 cells of the glass alone, which PET-MAD quenched and r²SCAN relaxed. They are from PBE0 with 1/ε∞ of exact exchange, in one snapshot of PET-MAD's zero-point and 300 K vibrations. The sheet is cut from the 2H crystal, as r²SCAN+rVV10 relaxes that. Its edges are the free sheet's in HSE06, each moved as spin–orbit coupling moves r²SCAN's. The code is our DFT code, but for the crystal, the spin–orbit shifts and the glass's ε∞, which are VASP's. The optical permittivity is from r²SCAN in VASP.", "check_against_measurements": {"summary": "This method failed its check, against 20 barriers for holes by photoemission on MoS₂ and WS₂ of one or more layers. A change of insulator was 1.31 eV off (root mean square), where 0.5 was allowed and predicting no change gives 1.28. The values were 1.0 eV off, and the worst, one each of TiO₂ and ZnO, 2.5 eV. Three changes of channel on silica were 0.95 eV off, against 0.57. Six conduction edges by internal photoemission were from 0.4 eV too low to 1.4 eV too high. These figures are from before hydrogen was tethered to the anions in the melt. The channel's gap, which the barrier for electrons subtracts, is unchecked, as are the density, the permittivity and the bonds.", "properties": {}}, "caveats": ["The barriers rest on the dipoles of the film's faces, which the potential and the assumed amount of hydrogen set, and the standard errors leave that out. The potential feels no long-range field, and nothing keeps a film unpolarised. So a stack's barriers are for the film's middle, between faces whose own can differ by 2 eV. An insulator that is grown on a sheet may meet it quite differently, and its screening of the sheet's gap isn't included.", "A stack has a gap if r²SCAN gives it over 0.3 eV at its one k-point. The others are averaged in, and the mean is unsound if they are the majority.", "By our own rule, a cell is partly crystallised if its cations' strongest Bragg peak is over half a perfect crystal's. Glassy ones have 0.15 to 0.4 of it, and some lie between.", "The hybrid's gaps of these glasses can miss those of real films by about 2 eV either way. Silica's is 9.9 eV against a measured 8.9 (Afanas'ev and Stesmans, 2000).", "The quick quench leaves defects in some films, such as molecules of water, or silicon with under four anions."], "percent_of_stacks_with_a_gap": 100.0, "channel_gap_ev": 1.763, "values": {"electron_barrier_ev": 2.62, "hole_barrier_ev": 1.496, "insulator_gap_ev": 5.879, "density_g_cm3": 4.396, "optical_permittivity": 3.976}, "standard_errors_of_sampling": {"electron_barrier_ev": 0.135, "hole_barrier_ev": 0.085, "insulator_gap_ev": 0.114, "density_g_cm3": 0.033, "optical_permittivity": 0.021}, "standard_deviation_between_stacks_ev": 0.317, "with_the_glass_edges_from": {"r2scan": {"electron_barrier_ev": 1.959, "hole_barrier_ev": 0.513}, "hse06": {"electron_barrier_ev": 2.3, "hole_barrier_ev": 1.213}, "dielectric_dependent_pbe0_at_rest": {"electron_barrier_ev": 2.658, "hole_barrier_ev": 1.624}}, "partly_crystallised_but_counted_with_the_rest": {"stacks": "0 of 16", "cells_of_the_glass": "2 of 6"}, "estimate_for_four_sheets": {"how": "No such stack was calculated. Four free sheets' edges are placed by the potentials at their outermost sheet's atoms, in the monolayer's line-up. They are from a 6×6 k-mesh, which can widen the gap by about 0.1 eV.", "electron_barrier_ev": 2.736, "hole_barrier_ev": 1.553, "channel_gap_ev": 1.59}, "definitions": "The barrier for holes is the channel's valence edge less the insulator's, and that for electrons is the insulator's conduction edge less the channel's. By our own rule, the glass's valence edge passes over one filled level for every 20 anions, which in oxides usually puts it 0.2 to 0.7 eV under the highest, and with nitrogen can put it further. Its conduction edge passes over up to as many empty levels that are spread over fewer than ten atoms.", "run_times": ["r²SCAN and HSE06 on the channel in our DFT code, 2 runs (3 to 12 atoms): 24 to 45 s each on 16 vCPUs (AMD EPYC, Intel Xeon).", "melt, quench and vibrations of the glass with PET-MAD, 6 runs (100 atoms): 1,968 to 2,043 s each on 4 vCPUs (AMD EPYC).", "r²SCAN relaxation of the glass in our DFT code, 6 runs (100 atoms): 74 to 296 s each on 16 vCPUs (AMD EPYC).", "levels of the glass in our DFT code, once with HSE06 and twice with dielectric-dependent PBE0, 6 runs (100 atoms): 212 to 437 s each on 16 vCPUs (AMD EPYC, Intel Xeon).", "melt and quench of the film with PET-MAD, 16 runs (132 atoms): 1,889 to 3,688 s each on 4 vCPUs (AMD EPYC).", "relaxation of the sheet on the film with PET-MAD and D3, 16 runs (168 atoms): 453 to 972 s each on 4 vCPUs (AMD EPYC).", "r²SCAN+rVV10 relaxation of the stack in our DFT code, 16 runs (168 atoms): 81 to 257 s each on 16 vCPUs (AMD EPYC, Intel Xeon)."]}